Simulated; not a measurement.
{"formula": "Cu2HfSeS2", "space_group": "C2/m", "property": "refractive index and optical absorption", "method": {"name": "r²SCAN by independent particles, moved to HSE06's gap, without excitons, local fields, phonons or spin–orbit coupling", "program": "dft", "known_error": "In our tests on 54 crystals with direct gaps over 1.2 eV, it missed the refractive index measured below the gap by 3% on average, while Abbe numbers were about a quarter too high, and absorption near the edge was often only half the measured."}, "notes": ["The onsets share the error of HSE06's gap. In our tests on nine compounds of Cu with an early transition metal, HSE06 was usually too wide, by 0.3 eV on average, and in two such oxides of Ag it was within 0.25.", "Coordinates of k are in the reciprocal axes of the conventional cell.", "The remaining notes are on the crystal's structure and ground state.", "r²SCAN puts Cu's and Ag's filled d levels too high, so such a compound's gap is typically 0.6 to 1.1 eV too narrow, and can close."], "caution": "Some of these results are doubtful; see the notes after them.", "structure": {"cell": {"a": 18.718, "b": 3.78, "c": 6.798, "beta": 97.67}, "sites": [["Cu", "4i", 0.0428, 0, 0.1708], ["Cu", "4i", 0.294, 0, 0.5576], ["Hf", "4i", 0.3556, 0, 0.9584], ["Se", "4i", 0.2466, 0, 0.215], ["S", "4i", 0.0828, 0, 0.8499], ["S", "4i", 0.4147, 0, 0.6624]], "relaxed_in": "r²SCAN", "starting_structure": "a calculated one from the Open Quantum Materials Database"}, "values": {"refractive_index_at_long_wavelengths": 2.87, "electronic_permittivity": 8.22, "refractive_index_at_589_nm": 3.29, "refractive_index_at_589_nm_by_polarisation": {"along b": 3.2, "at 20° from a": 3.2, "at 27° from c": 3.49}, "birefringence_at_long_wavelengths": 0.148, "birefringence_at_589_nm": 0.292, "abbe_number": null, "onset_of_direct_absorption_at_1_per_μm_eV": 1.87, "onset_above_band_gap_eV": 0.35, "onset_of_direct_absorption_at_10_per_μm_eV": 2.48, "direct_absorption_at_589_nm_per_μm": 6.1, "efficiency_of_an_ideal_solar_cell_0.5_μm_thick_by_direct_absorption_percent": 20.1}, "ground_state": {"method": "r²SCAN", "program": "dft", "energy_above_hull_meV_per_atom": 18, "magnetic_order": "none"}, "notes_on_the_results": {"notes": ["Every transition is moved up by 0.73 eV, which makes the least direct gap 1.80 eV, as in HSE06. The band gap in HSE06 is 1.52 eV, and without phonons nothing is absorbed between the two.", "The transition across r²SCAN's least direct gap, at the zone-boundary point k = (0, 0, 0.5), is weak: its Kane energy 2|p|²/m is 0.03 eV, as a mean over polarisations. The first transition at that point whose mean Kane energy is 1 eV or more lies 0.97 eV higher.", "Some polarisation reaches 1 per μm at 1.84 eV, and at 2.10 eV all of them do, a spread of 0.25 eV. The first polarisation lies along b and the last at 3° from c, 90° apart.", "Up to 9 eV, the mean ε₂, smoothed, has peaks of 9.7 at 3.8 eV, 7.4 at 6.5 eV and 7.1 at 7.6 eV.", "Light of 589 nm lies above the direct gap, so the index there is the real part of a complex one, which we haven't tested and which can change fast with the wavelength. The mean index rises by 0.0149 from 656 to 486 nm, for an Abbe number of 154.0, which doesn't count, since the crystal absorbs at or near those wavelengths.", "Sunlight (AM1.5G) offers 28.4 mA/cm² above the band gap of 1.52 eV, of which a film 500 nm thick on a mirror, with no reflection at its front, absorbs 18.1 by direct transitions. With only the radiative loss of a perfect absorber with that gap, a film's efficiency would be 20.1%."]}, "run_times": {"this_property": ["HSE06 single point with band energies (12 atoms, 80 k-points, bands at 6 k-points): 69 s on 16 vCPUs (AMD EPYC).", "r²SCAN single point with independent-particle optics, 2 runs (12 atoms, 144 k-points): 58 s (1 k-point for the optics, 28 empty bands) and 18 min (57 empty bands) on 4 vCPUs (AMD EPYC).", "Together these used 95 vCPU-minutes."]}}